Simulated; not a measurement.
{"formula": "ScMg14Zr", "space_group": "P4/mmm", "property": "Bader charges", "method": {"name": "r²SCAN, with Bader's analysis of the density", "program": "our DFT code", "known_error": "In our tests on over 100 crystals, our DFT code's and VASP's mean charges of an element differed by 0.01 e in the median, and by about 0.3 e at most, in perchlorates, where our DFT code's match a calculation with all the electrons."}, "notes": ["Sites are numbered by element in the order of the structure's list, and are given only where an element's atoms differ by 0.05 e or more.", "A Bader charge is not an oxidation state: in a salt it's usually smaller, and in an alloy it also counts how the atoms share the space.", "Our own script averages the atoms' charges, and gives any maximum of the density on a bond between two like atoms of a non-metal or metalloid to those atoms.", "Electrons between the atoms, as in an electride, count as an atom's unless the density has a maximum there."], "structure": {"cell": {"a": 6.825, "c": 7.68}, "sites": [["Sc", "1a", 0, 0, 0], ["Mg", "1b", 0, 0, 0.5], ["Mg", "1d", 0.5, 0.5, 0.5], ["Mg", "2e", 0, 0.5, 0.5], ["Mg", "2f", 0, 0.5, 0], ["Mg", "8r", 0.2522, 0.2522, 0.2528], ["Zr", "1c", 0.5, 0.5, 0]], "relaxed_in": "r²SCAN", "starting_structure": "a calculated one from the Alexandria database"}, "values": {"mean_charges_e": {"Sc": 0.79, "Mg": 0.21, "Zr": -3.7}, "charges_of_unlike_sites_e": {"Mg1": 0.81, "Mg2": 0.86, "Mg3": -0.56, "Mg4": 1.06, "Mg5": 0.03}, "mean_basin_volumes_Å3": {"Sc": 19.5, "Mg": 19.7, "Zr": 61.7}}, "ground_state": {"method": "r²SCAN", "program": "our DFT code", "energy_above_hull_meV_per_atom": 31, "magnetic_order": "none", "kind_of_order_is_decided_in_this_method": false}, "run_times": {"this_property": ["Our DFT code, r²SCAN single point with Bader charges (16 atoms, 648 k-points): 38 s on 16 vCPUs (Intel Xeon)."]}}